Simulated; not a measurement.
{"formula": "MgZr(SO4)3", "space_group": "R3c", "property": "Seebeck coefficient against doping and temperature", "of": {"carriers": "electrons"}, "method": {"name": "Boltzmann equation at a constant relaxation time, on r²SCAN's bands with spin–orbit coupling", "program": "The DFT code and BoltzTraP2 26.3.1", "known_error": "In our only tests with gaps over 1 eV in r²SCAN, on three oxides and TiCoSb, whose gaps reach 2.2 eV, it fell short of all 14 measured coefficients, typically by a third."}, "notes": ["BoltzTraP2 interpolated the bands from 16 k-points that symmetry leaves distinct, and misses further points near the edges by about 3 meV.", "Each mass is that of one parabolic band with as many electrons and the same conductivity or Seebeck coefficient.", "The values without an axis are for grains of all orientations side by side.", "While one sign of carrier conducts, the coefficient depends on how the relaxation time changes with energy, and not on its length. The second set of values has scattering in proportion to the density of states, which in doped crystals missed measurements by more, nearly always falling short, and sometimes had the wrong sign.", "The highest power factor is sought among the dopings of 10¹⁷ to 10²¹ per cm³ that give the coefficient the carriers' own sign, and leave the Fermi level within 0.5 eV of the gap.", "Doping only moves the Fermi level in the static crystal's bands, which is crude at 10²¹ per cm³. Phonon drag and polarons are left out, and whether the crystal can be so doped or so heated isn't calculated.", "The remaining notes are on the crystal's structure and ground state.", "The gap in r²SCAN is typically 20 to 30% too narrow, by our tests."], "caution": "Some of these results are doubtful; see the notes after them.", "values": {"net_doping_per_cm3": [1e+18, 1e+19, 1e+20, 1e+21], "seebeck_coefficient_microvolt_per_K": {"300 K": [-717, -518, -319, -115], "600 K": [-756, -558, -359, -156], "900 K": [-784, -585, -386, -185]}, "seebeck_coefficient_with_scattering_by_density_of_states_microvolt_per_K": {"300 K": [-692, -493, -296, -103], "600 K": [-747, -548, -350, -149], "900 K": [-778, -580, -381, -181]}, "seebeck_coefficient_by_axis_microvolt_per_K": {"a": {"300 K": [-715, -517, -318, -114], "600 K": [-754, -556, -357, -153], "900 K": [-782, -583, -385, -184]}, "c": {"300 K": [-719, -520, -322, -118], "600 K": [-759, -561, -362, -160], "900 K": [-786, -588, -389, -188]}}, "conductivity_over_relaxation_time_1e18_per_ohm_m_s": {"300 K": [0.005, 0.049, 0.49, 4.0], "600 K": [0.0027, 0.027, 0.27, 2.3], "900 K": [0.0017, 0.017, 0.17, 1.5]}, "conductivity_over_relaxation_time_by_axis_1e18_per_ohm_m_s": {"a": {"300 K": [0.0047, 0.046, 0.46, 3.7], "600 K": [0.0025, 0.025, 0.25, 2.1], "900 K": [0.0016, 0.016, 0.16, 1.4]}, "c": {"300 K": [0.0056, 0.055, 0.54, 4.5], "600 K": [0.0031, 0.031, 0.31, 2.6], "900 K": [0.002, 0.02, 0.2, 1.8]}}, "fermi_level_above_the_conduction_band_bottom_eV": {"300 K": [-0.17, -0.11, -0.05, 0.02], "600 K": [-0.39, -0.27, -0.15, -0.02], "900 K": [-0.62, -0.44, -0.26, -0.07]}, "conductivity_mass_in_electron_masses": {"300 K": [5.7, 5.7, 5.8, 7.1], "600 K": [10, 10, 11, 12], "900 K": [16, 16, 16, 19]}, "seebeck_mass_in_electron_masses": {"300 K": [5.6, 5.6, 5.5, 4.3], "600 K": [3.8, 3.8, 3.8, 3.2], "900 K": [3.2, 3.2, 3.1, 2.8]}, "highest_power_factor_over_relaxation_time_1e10_W_per_m_K2_s": {"300 K": 7.1, "600 K": 6.0, "900 K": 5.2}, "doping_at_that_power_factor_per_cm3": {"300 K": 4e+20, "600 K": 6e+20, "900 K": 8e+20}, "seebeck_coefficient_at_that_power_factor_microvolt_per_K": {"300 K": -195, "600 K": -201, "900 K": -202}, "gap_of_these_bands_eV": 4.76}, "structure": {"cell": {"a": 8.748, "c": 22.494}, "sites": [["Mg", "6a", 0, 0, -0.001], ["Zr", "6a", 0, 0, 0.2116], ["S", "18b", 0.0112, 0.2922, 0.1026], ["O", "18b", 0.0264, 0.2077, 0.7625], ["O", "18b", 0.0325, 0.2071, 0.0507], ["O", "18b", 0.1548, 0.4639, 0.8232], ["O", "18b", 0.1613, 0.4651, 0.1124]], "relaxed_in": "r²SCAN", "starting_structure": "a calculated one from the Materials Project"}, "ground_state": {"method": "r²SCAN", "program": "dft", "energy_above_hull_meV_per_atom": 0, "magnetic_order": "none"}, "notes_on_the_results": {"notes": ["The electrons are so heavy that they may hop rather than move in bands, which the calculation assumes.", "The bands have a gap of 4.76 eV, against a gap of 4.77 eV without spin–orbit coupling.", "Within 0.3 eV of their bottom, the conduction bands have minima at Γ (one valley), at the zone-boundary point k = (0, 0.5, 1) (3 valleys, in one spin–orbit branch), at Γ (one valley, 0.04 eV higher), at Γ (one valley, 0.12 eV higher) and further off at other points. Here k is in the reciprocal axes of the conventional cell. Valleys with a barrier of under 15 meV between them count as one. Where the coupling parts the spins, a valley that is named for a point may lie beside it."]}, "run_times": {"this_property": ["r²SCAN+SOC single point with band energies, 2 runs (34 atoms, 25 k-points): 55 s (bands at 16 k-points) and 67 s (bands at 28 k-points) on 16 vCPUs (Intel Xeon).", "BoltzTraP2, band interpolation and Boltzmann transport (34 atoms, 48 bands, 16 irreducible k-points): 7 s on 4 vCPUs (AMD EPYC).", "BoltzTraP2, band interpolation and search for valleys (34 atoms, 48 bands, 16 irreducible k-points): 3 s on 4 vCPUs (AMD EPYC).", "Together these used 33 vCPU-minutes."]}}